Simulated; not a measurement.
{"formula": "Al2P4S13", "space_group": "P-1", "property": "band gap under pressure", "method": {"name": "r²SCAN+rVV10, from cells of slightly less and more volume with the shape and atoms relaxed, at 0 K", "program": "dft", "known_error": "In our tests of r²SCAN on nine mostly stiff crystals without moments, the gap's dE/d ln V was on average 1.0 eV from the measured one and its dE/dP 7 meV per GPa, though a soft crystal's error per GPa can be many times that."}, "notes": ["Its molecules, chains or layers are only weakly bound to one another, so the modulus, and any slope per GPa, is rough.", "The remaining notes are on the crystal's structure and ground state.", "The gap in r²SCAN+rVV10 is typically 20 to 30% too narrow, by our tests."], "caution": "Some of these results are doubtful; see the notes after them.", "structure": {"cell": {"a": 9.139, "b": 9.699, "c": 11.618, "alpha": 72.67, "beta": 69.32, "gamma": 69.13}, "sites": [["Al", "2i", 0.0993, 0.0124, 0.108], ["Al", "2i", 0.3987, 0.4882, 0.3917], ["P", "2i", -0.0002, 0.7463, 0.109], ["P", "2i", 0.2627, 0.4284, 0.2231], ["P", "2i", 0.2752, 0.0646, 0.2494], ["P", "2i", 0.3711, 0.7657, 0.4754], ["S", "2i", 0.0222, 0.1743, 0.7432], ["S", "2i", 0.0338, 0.1416, 0.2771], ["S", "2i", 0.0737, 0.5092, 0.1326], ["S", "2i", 0.1578, 0.8466, 0.9592], ["S", "2i", 0.2035, 0.2003, 0.9439], ["S", "2i", 0.1816, 0.3863, 0.41], ["S", "2i", 0.1956, 0.704, 0.4554], ["S", "2i", 0.3494, 0.9983, 0.4166], ["S", "2i", 0.3672, 0.9082, 0.1442], ["S", "2i", 0.3999, 0.2313, 0.1473], ["S", "2i", 0.4149, 0.5558, 0.1675], ["S", "2i", 0.3846, 0.732, 0.6516], ["S", "2i", 0.4131, 0.3709, 0.616]], "relaxed_in": "r²SCAN+rVV10", "starting_structure": "a guess, made by putting other elements into another crystal's structure, and relaxing or resizing it with learned potentials"}, "values": {"gap_slope_with_pressure_meV_per_GPa": -26.4, "gap_slope_with_log_volume_eV": 0.41, "least_direct_gap_slope_with_log_volume_eV": 0.51, "hydrostatic_bulk_modulus_GPa": 15.4}, "ground_state": {"method": "r²SCAN+rVV10", "program": "dft", "energy_above_hull_meV_per_atom": 0, "band_gap_eV": 2.66, "magnetic_order": "none"}, "notes_on_the_results": {"notes": ["With 2% less and more volume (steps of 0.02 in ln V), and the shape and atoms relaxed, the pressure changes by +0.34 and −0.28 GPa, which is a bulk modulus of 15.4 GPa. Each 1% of volume changes a by 0.37%, b by 0.17% and c by 0.33%, and the angles too.", "The r²SCAN+rVV10 gap changes by −8 meV when squeezed and by +8 meV when stretched, so dE/d ln V is 0.41 eV and dE/dP is −26.4 meV per GPa.", "The least direct gap changes by −11 meV when squeezed and by +10 meV when stretched, so its dE/d ln V is 0.51 eV and its dE/dP is −33.3 meV per GPa.", "A slope of under 1 eV in the volume is within the method's error, so even its sign is unsure."]}, "run_times": {"this_property": ["r²SCAN+rVV10 relaxation in a fixed cell, 9 runs (38 atoms, 48 k-points): from 32 s (1 step) to 1.8 min (7 steps) on 16 vCPUs (AMD EPYC), summing to 11 min.", "r²SCAN+rVV10 single point with band energies, 3 runs (38 atoms, 12 k-points, bands at 69 k-points): 37 to 43 s each on 16 vCPUs (AMD EPYC), summing to 2.0 min.", "Together these used 3.4 vCPU-hours."]}}